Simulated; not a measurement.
{"formula": "TlAg(SeO3)2", "space_group": "C2/c", "property": "Bader charges", "method": {"name": "r²SCAN, with Bader's analysis of the density", "program": "our DFT code", "known_error": "In our tests on over 100 crystals, our DFT code's and VASP's mean charges of an element differed by 0.01 e in the median, and by about 0.3 e at most, in perchlorates, where our DFT code's match a calculation with all the electrons."}, "notes": ["A Bader charge is not an oxidation state: in a salt it's usually smaller, and in an alloy it also counts how the atoms share the space.", "Our own script averages the atoms' charges, and gives any maximum of the density on a bond between two like atoms of a non-metal or metalloid to those atoms.", "The values leave out spin–orbit coupling.", "The remaining notes are on the crystal's structure and ground state.", "r²SCAN puts Cu's and Ag's filled d levels too high, so such a compound's gap is typically 0.8 to 1.5 eV too narrow, and can close."], "structure": {"cell": {"a": 10.285, "b": 9.348, "c": 7.016, "beta": 115.13}, "sites": [["Tl", "4e", 0, 0.1933, 0.25], ["Ag", "4e", 0, 0.5878, 0.25], ["Se", "8f", 0.2115, 0.1158, 0.7903], ["O", "8f", 0.0883, 0.2247, 0.6043], ["O", "8f", 0.1443, 0.3843, 0.272], ["O", "8f", 0.1528, 0.0497, 0.195]], "relaxed_in": "r²SCAN", "starting_structure": "a calculated one from the Alexandria database"}, "values": {"mean_charges_e": {"Tl": 1.74, "Ag": 0.72, "Se": 2.05, "O": -1.09}, "mean_basin_volumes_Å3": {"Tl": 16.0, "Ag": 20.3, "Se": 15.1, "O": 14.4}}, "ground_state": {"method": "r²SCAN", "program": "our DFT code", "energy_above_hull_meV_per_atom": 16, "magnetic_order": "none"}, "run_times": {"this_property": ["Our DFT code, r²SCAN single point with Bader charges (20 atoms, 120 k-points): 19 s on 16 vCPUs (Intel Xeon)."]}}